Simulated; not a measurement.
{"title": "Selective deposition: H₂ [hydrogen] on what MoO₂Cl₂ [dichlorodioxomolybdenum] leaves on amorphous HfO₂ with 6.7 OH per nm²", "notation": "A star marks what is bound to the surface. ·H marks a molecule or ligand that has taken up a hydrogen. ·H₂ marks one that has taken up two. Where an atom is called the face's, it may be the fragment's.", "series": [{"series": "Selective deposition: H₂ [hydrogen] on what MoO₂Cl₂ [dichlorodioxomolybdenum] leaves on each surface", "what_changes": "the surface"}, {"series": "Selective deposition: H₂ [hydrogen] on what each precursor leaves on amorphous HfO₂ with 6.7 OH per nm²", "what_changes": "the precursor"}, {"series": "Selective deposition: each co-reactant on what MoO₂Cl₂ [dichlorodioxomolybdenum] leaves on amorphous HfO₂ with 6.7 OH per nm²", "what_changes": "the co-reactant"}], "method": {"slab": "The slab was cut from a glass that the learned potential PET-MAD-S 1.6 quenched from the melt, and that r²SCAN+rVV10 relaxed to zero stress. Its lower part is held, and carries three split water molecules. That potential placed the water, and annealed the slab, and r²SCAN+rVV10 then chose among several forms. It carries the product of the fastest first reaction that was found, O–H* + MoO₂Cl₂ → O–MoO₂Cl* + HCl. For this record DFT relaxed all but the 49 held atoms of the slab's 108 (Hf₂₈MoH₁₃O₆₅Cl), in a periodic cell of 11.05 by 10.82 Å at 92° (1.19 nm²) that is 30 Å high.", "dft": "Plane-wave PAW DFT, with a cutoff of 540 eV (around which the plane waves fade out), the Γ point alone, Gaussian smearing of 0.01 eV and a dipole correction. Each gas is one molecule in a box, at the same cutoff. Structures were converged on r²SCAN+rVV10's own forces, to 0.03 eV/Å unless a doubt says otherwise, by our optimiser, in which a learned potential only chooses the next point. Each energy is then a single point with a search for lower electronic states, magnetic ones included. The values in HSE06-D3(BJ), optB88-vdW, rev-vdW-DF2 and ωB97M-V are such single points on r²SCAN+rVV10's structures, and not those methods' own minima or saddles.", "search_for_poses": "The bound state is the lowest unreacted one that the searches for reactions met, so only places near the reacting sites were tried.", "search_for_reactions": "The sorts of reaction were chosen by rule, from the molecule's groups and the face's sites. Each was searched with the potential PET-MAD (PET-MAD-S 1.6, learned from r²SCAN without spin), with D3(BJ) added, from many docked starts at a few sites of each kind, by climbing from half-made bonds and by driving them. A second search with a learned potential proposed further paths. DFT followed the likeliest paths of the likeliest sorts, going by their tops and by how firmly their products are held. A product is its own path's, and a lower one may lie at another site. A saddle has a negative curvature in DFT, and was followed down on both sides. No barrier was searched for between the gas, the bound state and a path's own start. A lower path, or another reaction altogether, may exist.", "warnings": "The optimiser's points go through the program's interface for dynamics, which can warn of a trajectory's energy whenever the search jumps to an unrelated structure. A real change of electronic state at a given structure shows against its single point, and is then listed as a doubt.", "states": "All of these are r²SCAN+rVV10's, unless a key names another method. An atom's number is its place in the cell, and a bonded neighbour is any atom within about 1.3 times the sum of the covalent radii, which at a saddle can be a mere contact. Energies count from the surface before the step, with any arriving gas far away. An imaginary wavenumber is from DFT's curvature along a direction that the optimiser's model gave, so its size is a lower limit. A slab's gap and edges are those of the whole thin slab at its k-points, surface states and underside included, so they aren't the material's own. Where a molecule has no bound empty level, its LUMO is a state of its box. The dipole is the whole cell's, and is positive where its positive end is on top. Lists of vibrations hold the other atoms still, and so can give a smaller imaginary one. Positions are those of the molecule and the atoms that hold it, with the vacuum along +z."}, "known_errors": ["This method's transition states missed our check against measurements: r²SCAN+rVV10 put 18 of 19, mostly of small molecules on silicon and metals, lower against the gas than experiments do, and was off by 0.38 eV on average (76% of their mean size, or 3.7 decades in a rate at 250 °C), and rev-vdW-DF2 by 0.30 eV (59%). A second check judged r²SCAN+rVV10's mean errors by pass marks that we fixed beforehand. Its measurements are mostly of small molecules, and its desorptions mostly of weakly bound ones, near 200 K. The 55 free-energy barriers to desorption from metals were 22% off, mostly too high, which passes, but is no better than guessing one value for all (rev-vdW-DF2 was 30% off, mostly too low, and misses). Without Au and Ag r²SCAN+rVV10's error is 32%, which would miss. The 31 on bare oxides and graphite were 18% off, which passes (rev-vdW-DF2 was 29% off, and misses). The 20 prefactors of desorption were 1.5 decades off, mostly too high, which only just passes, but is no better than guessing one value for all. The 16 free-energy barriers to a first reaction on metals were 26% off, mostly too low, which misses (rev-vdW-DF2 was 26% off, mostly too low, and misses). The 14 free-energy barriers to a layer's decomposition on metals were 51% off, mostly too high, which misses, and is no better than guessing one value for all (rev-vdW-DF2 was 50% off, and misses). The worst was four times too high, in a perfect layer that left its fragments no free site, and 3 more layers gave no value. The 10 chances that a precursor reacts at a collision were 4.2 decades off, too high in 8, which misses, and is no better than guessing one value for all (rev-vdW-DF2 was 4.0 decades off, too high in 8, and misses). About half of those references are our estimates from the dose that saturates a face, whereas the calculation is for its best site. The 12 chances that H₂ or CH₄ reacts at a collision with a metal were 1.6 decades off, too high in 12, which passes (rev-vdW-DF2 was 1.0 decades off, too high in 10, and passes). The 43 full layers' densities were 27% off, which misses. On metals the outcome was right for 42 of 43 molecules that react on heating, and 18 of 27 that leave whole, which misses. Another 5 of its slowest cases hadn't ended. No rate was checked for a precursor of Mo, Ru or Hf, on a native oxide, or for any precursor on a layer.", "In r²SCAN+rVV10, 39 bound states moved by 0.02 eV on average (1% of the binding), and by 0.2 eV at most. The tops of 34 fastest reactions moved by 0.11 eV (11% of the barrier): four were lower by 0.1 to 0.5 eV, and three were higher, the worst by 0.8 and 1.2 eV. Once a slower reaction's top fell by 0.5 eV, which made it the fastest. Both searches share their potentials and their rules for sites, so they can miss the same path.", "Outside the rates, energies are electronic ones, extrapolated to no smearing, with no zero-point, thermal or entropy terms and no spin–orbit coupling. They hold for this slab and coverage, and the slab's size wasn't varied for this case.", "The face is one ideal slab, without steps, defects or impurities other than any that its description names, and it carries one such molecule in each cell.", "These are calculated steps on ideal slabs, and no forecast of whether or where a film grows, even where the methods agree. A rule that we built on such steps called 22 of 50 published cases of selective deposition rightly (44%), where always saying “no selectivity” gets 25."], "doubts": ["This is one patch of 1.2 nm² of one glass, whose sites differ from each other and from other patches'.", "The fragment is taken as given. By r²SCAN+rVV10 at 250 °C and 10 Pa it forms at 10^4.2 s⁻¹ for each site. That first reaction has doubts of its own.", "Some of these results are doubtful; see the notes after them."], "binding": {"value": {"quantity": "adsorption energy, which is negative where it binds. With its sign turned it's the barrier to desorption, if none lies in the way of adsorption", "eV": {"r²SCAN+rVV10": -0.11, "HSE06-D3(BJ)": -0.13, "optB88-vdW": -0.12, "rev-vdW-DF2": -0.09, "ωB97M-V": -0.13}, "agreement": "The slab's 5 methods with dispersion agree on the sign, and span 0.04 eV, or 36% of r²SCAN+rVV10's value."}, "held_by": "no bond or hydrogen bond, going by distances", "shortest_distances_Å": {"its H to the face's Hf": 3.26}, "states": {"the surface alone": {"bonded_neighbours_Å": {"Hf69": "O80 2.05, O76 2.10, O57 2.12, O40 2.15, O83 2.19, O67 2.22, O54 2.33"}, "bader_charges_e": {"Hf69": 2.71}, "gap_eV": {"r²SCAN+rVV10": 2.84, "HSE06-D3(BJ)": 3.88}, "band_edges_from_the_vacuum_eV": {"r²SCAN+rVV10": {"highest_filled": -6.72, "lowest_empty": -3.87}, "HSE06-D3(BJ)": {"highest_filled": -7.41, "lowest_empty": -3.53}}, "dipole_e_Å": -0.24}, "the free molecule": {"bonded_neighbours_Å": {"H109": "H110 0.74", "H110": "H109 0.74"}, "bader_charges_e": {"H109": 0.0, "H110": 0.0}, "homo_lumo_gap_eV": {"r²SCAN+rVV10": 10.91, "HSE06-D3(BJ)": 11.49}}, "the bound molecule": {"bonded_neighbours_Å": {"Hf69": "O80 2.05, O76 2.10, O57 2.13, O40 2.16, O83 2.19, O67 2.22, O54 2.33", "H109": "H110 0.75", "H110": "H109 0.75"}, "bader_charges_e": {"Hf69": 2.71, "H109": 0.01, "H110": -0.02, "sum over the atoms from the gas": 0.0}, "gap_eV": {"r²SCAN+rVV10": 2.82, "HSE06-D3(BJ)": 3.86}, "dipole_e_Å": -0.22}}, "vibrations": {"method": "r²SCAN+rVV10, harmonic, with imaginary wavenumbers written as negative", "moving_atoms": "H2", "zero_point_energy_less_the_reactants_eV": 0.06, "wavenumbers_per_cm": [4365, 335, 265, 201, 157, 100]}, "positions_Å": "O40 9.41 8.10 12.79; O54 11.46 6.87 13.90; O57 11.50 9.91 13.73; O67 7.95 8.75 14.87; Hf69 10.16 8.61 14.75; O76 9.63 10.53 15.39; O80 9.49 6.84 15.56; O83 12.05 8.62 15.85; H109 9.33 8.39 17.89; H110 9.43 9.13 17.89"}, "reactions": [{"sort": "transfer of its hydrogen to the fragment's Cl", "equation": "MoO₂Cl* + H₂ → MoHO₂* + HCl", "reacting_bonds": {"where_the_path's_search_began": "at the grafted Mo, with the molecule's hydrogen going straight to the Cl", "bonds_to_form": ["H110–Cl108", "Mo105–H109"], "bonds_to_break": ["H109–H110"], "bonds_free_to_break_or_stay": ["Mo105–Cl108"]}, "outcome": "One saddle was found on the path.", "values": [{"quantity": "barrier, from the bound molecule to the highest saddle", "eV": {"r²SCAN+rVV10": 1.25, "HSE06-D3(BJ)": 1.26, "optB88-vdW": 1.25, "rev-vdW-DF2": 1.19, "ωB97M-V": 1.45}, "agreement": "The slab's 5 methods with dispersion span 0.26 eV, or 21% of r²SCAN+rVV10's value."}, {"quantity": "energy of the highest saddle, from the reactants apart", "eV": {"r²SCAN+rVV10": 1.14, "HSE06-D3(BJ)": 1.13, "optB88-vdW": 1.13, "rev-vdW-DF2": 1.1, "ωB97M-V": 1.32}, "agreement": "The slab's 5 methods with dispersion agree on the sign, and span 0.22 eV, or 19% of r²SCAN+rVV10's value."}, {"quantity": "reaction energy with all the products on the surface, from the reactants apart", "eV": {"r²SCAN+rVV10": 1.04, "HSE06-D3(BJ)": 0.92, "optB88-vdW": 0.99, "rev-vdW-DF2": 0.97, "ωB97M-V": 1.06}, "agreement": "The slab's 5 methods with dispersion agree on the sign, and span 0.14 eV, or 13% of r²SCAN+rVV10's value."}, {"quantity": "reaction energy with the by-product in the gas, from the reactants apart", "eV": {"r²SCAN+rVV10": 1.45, "HSE06-D3(BJ)": 1.32, "optB88-vdW": 1.4, "rev-vdW-DF2": 1.33, "ωB97M-V": 1.21}, "agreement": "The slab's 5 methods with dispersion agree on the sign, and span 0.24 eV, or 17% of r²SCAN+rVV10's value."}, {"quantity": "desorption energy of the by-product, which includes the surface's relaxation afterwards, with no barrier searched for", "eV": {"r²SCAN+rVV10": 0.41, "HSE06-D3(BJ)": 0.39, "optB88-vdW": 0.4, "rev-vdW-DF2": 0.37, "ωB97M-V": 0.15}, "agreement": "The slab's 5 methods with dispersion agree on the sign, and span 0.26 eV, or 63% of r²SCAN+rVV10's value."}], "notes": ["HSE06-D3(BJ)'s values are less sure, since the program warned of the saddle (dispersion reference change)."], "states": [{"state": "the path's start", "is": "a minimum", "energy_eV": -0.11, "lengths_Å": {"H110–Cl108": 5.07, "Mo105–H109": 3.53, "H109–H110": 0.75, "Mo105–Cl108": 2.45}, "bonded_neighbours_Å": {"Mo105": "O106 1.68, O103 1.79, O107 1.79, O100 2.12, Cl108 2.45", "Cl108": "Mo105 2.45", "H109": "H110 0.75", "H110": "H109 0.75"}, "bader_charges_e": {"Mo105": 2.66, "Cl108": -0.63, "H109": 0.01, "H110": -0.02, "sum over the atoms from the gas": 0.0}, "gap_eV": {"r²SCAN+rVV10": 2.82, "HSE06-D3(BJ)": 3.86}, "dipole_e_Å": -0.22}, {"state": "the saddle", "is": "a saddle", "energy_eV": 1.14, "lengths_Å": {"H110–Cl108": 1.57, "Mo105–H109": 1.86, "H109–H110": 0.98, "Mo105–Cl108": 3.29}, "angles_deg": {"H109–H110–Cl108": 174, "Mo105–Cl108–H110": 36, "H110–H109–Mo105": 99, "Cl108–Mo105–H109": 50}, "imaginary_wavenumber_per_cm": 200, "bonded_neighbours_Å": {"Mo105": "O106 1.69, O107 1.76, O103 1.79, O100 2.24, H109 1.86", "Cl108": "H110 1.57", "H109": "H110 0.98, Mo105 1.86", "H110": "H109 0.98, Cl108 1.57"}, "bader_charges_e": {"Mo105": 2.6, "Cl108": -0.55, "H109": -0.31, "H110": 0.3}, "gap_eV": {"r²SCAN+rVV10": 2.63, "HSE06-D3(BJ)": 3.66}, "dipole_e_Å": -0.27}, {"state": "the path's end", "is": "a minimum", "energy_eV": 1.04, "lengths_Å": {"H110–Cl108": 1.37, "Mo105–H109": 1.78, "H109–H110": 1.28, "Mo105–Cl108": 3.99}, "bonded_neighbours_Å": {"Mo105": "O106 1.68, O103 1.78, O107 1.78, O100 2.23, H109 1.78", "Cl108": "H110 1.37", "H109": "Mo105 1.78", "H110": "Cl108 1.37"}, "bader_charges_e": {"Mo105": 2.57, "Cl108": -0.43, "H109": -0.36, "H110": 0.34}, "gap_eV": {"r²SCAN+rVV10": 2.76, "HSE06-D3(BJ)": 3.83}, "dipole_e_Å": -0.21}, {"state": "the surface after the step", "is": "a minimum", "lengths_Å": {"Mo105–H109": 1.72}, "bonded_neighbours_Å": {"Mo105": "O106 1.69, O107 1.77, O103 1.80, O100 2.38, H109 1.72", "H109": "Mo105 1.72"}, "bader_charges_e": {"Mo105": 2.53, "H109": -0.34}, "gap_eV": {"r²SCAN+rVV10": 2.98, "HSE06-D3(BJ)": 4.05}, "band_edges_from_the_vacuum_eV": {"r²SCAN+rVV10": {"highest_filled": -6.44, "lowest_empty": -3.46}, "HSE06-D3(BJ)": {"highest_filled": -7.12, "lowest_empty": -3.07}}, "dipole_e_Å": -0.06}, {"state": "the leaving gas", "is": "a molecule of HCl", "lengths_Å": {"H110–Cl108": 1.28}, "bonded_neighbours_Å": {"Cl108": "H110 1.28", "H110": "Cl108 1.28"}, "bader_charges_e": {"Cl108": -0.29, "H110": 0.29}, "homo_lumo_gap_eV": {"r²SCAN+rVV10": 7.77, "HSE06-D3(BJ)": 8.29}}], "vibrations_at_its_top": {"method": "r²SCAN+rVV10, harmonic, with imaginary wavenumbers written as negative", "moving_atoms": "H2ClMoO", "zero_point_energy_less_the_reactants_eV": 0.1, "wavenumbers_per_cm": [1700, 1566, 1035, 1003, 988, 655, 566, 388, 325, 243, 209, 118, 79, 71, -153]}, "positions_Å": {"the saddle": "O100 6.02 7.84 16.70; O103 5.13 5.55 18.40; Mo105 6.45 6.74 18.60; O106 6.98 6.56 20.19; O107 7.82 6.27 17.60; Cl108 3.84 8.62 19.31; H109 6.37 8.55 19.04; H110 5.40 8.63 19.16", "the surface after the step": "O100 6.06 7.81 16.72; O103 5.06 5.58 18.42; Mo105 6.55 6.55 18.68; O106 7.14 6.08 20.19; O107 7.89 6.24 17.56; H109 6.27 8.16 19.20"}}, {"sort": "transfer of its hydrogen to the fragment's O", "equation": "MoO₂Cl* + H₂ → MoHOCl(OH)*", "reacting_bonds": {"where_the_path's_search_began": "at the grafted Mo, with the molecule's hydrogen going straight to the O", "bonds_to_form": ["H110–O107", "Mo105–H109"], "bonds_to_break": ["H109–H110"]}, "outcome": "One saddle was found on the path.", "values": [{"quantity": "barrier, from the bound molecule to the highest saddle", "eV": {"r²SCAN+rVV10": 1.46, "HSE06-D3(BJ)": 1.56, "optB88-vdW": 1.53, "rev-vdW-DF2": 1.47, "ωB97M-V": 1.54}, "agreement": "The slab's 5 methods with dispersion span 0.10 eV, or 7% of r²SCAN+rVV10's value."}, {"quantity": "energy of the highest saddle, from the reactants apart", "eV": {"r²SCAN+rVV10": 1.35, "HSE06-D3(BJ)": 1.43, "optB88-vdW": 1.41, "rev-vdW-DF2": 1.38, "ωB97M-V": 1.41}, "agreement": "The slab's 5 methods with dispersion agree on the sign, and span 0.08 eV, or 6% of r²SCAN+rVV10's value."}, {"quantity": "reaction energy with all the products on the surface, from the reactants apart", "eV": {"r²SCAN+rVV10": 0.51, "HSE06-D3(BJ)": 0.42, "optB88-vdW": 0.55, "rev-vdW-DF2": 0.56, "ωB97M-V": 0.32}, "agreement": "The slab's 5 methods with dispersion agree on the sign, and span 0.24 eV, or 47% of r²SCAN+rVV10's value."}], "notes": ["HSE06-D3(BJ)'s values are less sure, since the program warned of the path's end (dispersion reference change)."], "states": [{"state": "the saddle", "is": "a saddle", "energy_eV": 1.35, "lengths_Å": {"H110–O107": 1.19, "Mo105–H109": 1.94, "H109–H110": 1.12}, "angles_deg": {"H109–H110–O107": 143, "H110–H109–Mo105": 74}, "imaginary_wavenumber_per_cm": 1422, "bonded_neighbours_Å": {"Mo105": "O106 1.67, O103 1.79, O107 1.92, O100 2.32, H109 1.94, H110 1.95, Cl108 2.35", "O107": "H110 1.19, Mo105 1.92, Hf71 2.24", "H109": "Mo105 1.94", "H110": "O107 1.19, Mo105 1.95"}, "bader_charges_e": {"Mo105": 2.63, "O107": -1.1, "H109": -0.39, "H110": 0.43, "sum over the atoms from the gas": 0.04}, "gap_eV": {"r²SCAN+rVV10": 2.2, "HSE06-D3(BJ)": 3.27}, "dipole_e_Å": -0.15}, {"state": "the path's end", "is": "a minimum", "energy_eV": 0.51, "lengths_Å": {"H110–O107": 0.96, "Mo105–H109": 1.74, "H109–H110": 2.4}, "bonded_neighbours_Å": {"Mo105": "O106 1.67, O103 1.82, O107 2.03, O100 2.39, H109 1.74, Cl108 2.31", "O107": "H110 0.96, Mo105 2.03, Hf71 2.24", "H109": "Mo105 1.74", "H110": "O107 0.96"}, "bader_charges_e": {"Mo105": 2.55, "O107": -1.19, "H109": -0.35, "H110": 0.6, "sum over the atoms from the gas": 0.26}, "gap_eV": {"r²SCAN+rVV10": 2.11, "HSE06-D3(BJ)": 3.19}, "dipole_e_Å": -0.08}]}], "other_sorts_that_were_searched": [{"sort": "addition of its H–H to the fragment's oxygen", "equation": "MoO₂Cl* + H₂ → (MoO₂Cl·H₂)*, with its H–H bond parted", "outcome": "The potential ranked it behind those above, so DFT didn't follow it."}], "rates": {"about": "Rates are by transition-state theory, from each named method's energies on r²SCAN+rVV10's structures, with a value for each temperature. The spread is the range of the methods' logarithms. rev-vdW-DF2 and optB88-vdW are close kin, so their agreement shows little. Gases are ideal, with their translation, rigid rotation, symmetry number and spin. Calculated vibrations are r²SCAN+rVV10's harmonic ones, of the whole molecule and of the surface's light atoms that it engages. A small imaginary one counts as real, and any under 50 cm⁻¹ is raised to that. Estimated vibrations come from a rule of ours, which turns a gas's rigid motions into soft vibrations and is fitted to calculated ones, so their prefactors are only typical ones. On 919 calculated states, most of them outside that fit, it misses the free energy's thermal part by 12% on average (about 13-fold in a rate at 280 °C), and by far more with bulky ligands, so it's shifted to match a like calculated state where there is one. Where H₂ meets a precursor's fragment, the estimate for a top or an added product is instead the median of the like calculated ones, which misses those by 7% on average. Every site is taken to cover 0.2 nm², to match the calculated one, to ignore its neighbours and to trap each molecule that strikes it while it's empty. Desorption follows from that by detailed balance. “At once” marks a constant over kT/h, about 10¹³ s⁻¹, where this theory fails and no spread is given. A reaction's rate is how fast an unreacted site is converted for good, if that were its only reaction. A product can fall back until its by-product leaves, or until a further step uses it up, which is assumed to take a second. Only the time that a site spends unreacted is counted, so a rate can exceed that step's. The rate includes the wait for a molecule, so it can't exceed the collisions, and methods that all reach that limit may still differ on the barrier. Tunnelling, other conformers and a weakly bound molecule's free gliding are left out, so the spread isn't the whole error. These are single steps on an ideal face, and not rates of growth.", "celsius": [150, 250, 350, 450], "gas_pressure_Pa": 10, "log10_collisions_with_a_site_per_second": [5.3, 5.2, 5.2, 5.1], "the_whole_molecule": {"vibrations": "calculated", "entropy_of_adsorption_J_per_mol_K_at_250_C_and_1_bar": -79, "desorption": {"log10_prefactor_per_second_at_250_C": 13.1, "arrhenius_activation_energy_eV_at_250_C": {"r²SCAN+rVV10": 0.02, "optB88-vdW": 0.03, "HSE06-D3(BJ)": 0.04, "ωB97M-V": 0.04}, "log10_rate_constant_per_second": {"r²SCAN+rVV10": [12.9, 12.9, 12.9, 12.9], "rev-vdW-DF2": ["at once", "at once", 13.1, 13.1], "optB88-vdW": [12.7, 12.8, 12.8, 12.9], "HSE06-D3(BJ)": [12.6, 12.7, 12.8, 12.8], "ωB97M-V": [12.6, 12.7, 12.8, 12.8], "spread": [null, null, 0.3, 0.3]}}, "log10_share_of_sites_taken_if_it_did_not_react": {"r²SCAN+rVV10": [-7.6, -7.7, -7.8, -7.8], "rev-vdW-DF2": [-7.9, -7.9, -7.9, -7.9], "optB88-vdW": [-7.5, -7.6, -7.7, -7.7], "HSE06-D3(BJ)": [-7.4, -7.5, -7.6, -7.7], "ωB97M-V": [-7.4, -7.5, -7.6, -7.7], "spread": [0.5, 0.4, 0.3, 0.2]}}, "reactions": [{"equation": "MoO₂Cl* + H₂ → MoHO₂* + HCl", "vibrations": "calculated", "over_its_transition_state_from_the_bound_molecule": {"log10_prefactor_per_second_at_250_C": 10.6, "arrhenius_activation_energy_eV_at_250_C": {"r²SCAN+rVV10": 1.2, "rev-vdW-DF2": 1.14, "optB88-vdW": 1.2, "HSE06-D3(BJ)": 1.21, "ωB97M-V": 1.41}, "log10_rate_constant_per_second": {"r²SCAN+rVV10": [-3.7, -1.0, 0.9, 2.2], "rev-vdW-DF2": [-3.0, -0.4, 1.4, 2.6], "optB88-vdW": [-3.7, -0.9, 0.9, 2.2], "HSE06-D3(BJ)": [-3.9, -1.1, 0.8, 2.1], "ωB97M-V": [-6.1, -2.9, -0.8, 0.8], "spread": [3.1, 2.5, 2.2, 1.8]}}, "log10_reverse_rate_constant_per_second": {"r²SCAN+rVV10": [11.1, 11.4, 11.5, 11.6], "rev-vdW-DF2": [10.8, 11.1, 11.3, 11.4], "optB88-vdW": [10.8, 11.1, 11.3, 11.4], "HSE06-D3(BJ)": [9.9, 10.3, 10.6, 10.9], "ωB97M-V": [9.2, 9.8, 10.2, 10.5], "spread": [1.9, 1.6, 1.3, 1.1]}, "desorption_of_its_by_product": {"log10_prefactor_per_second_at_250_C": 15.2, "arrhenius_activation_energy_eV_at_250_C": {"r²SCAN+rVV10": 0.37, "rev-vdW-DF2": 0.32, "optB88-vdW": 0.36, "HSE06-D3(BJ)": 0.35}, "log10_rate_constant_per_second": {"r²SCAN+rVV10": [10.9, 11.7, 12.3, 12.6], "rev-vdW-DF2": [11.4, 12.1, 12.6, 12.9], "optB88-vdW": [11.0, 11.8, 12.3, 12.7], "HSE06-D3(BJ)": [11.0, 11.8, 12.4, 12.7], "ωB97M-V": ["at once", "at once", "at once", "at once"]}}, "log10_chance_that_a_colliding_molecule_reacts_before_it_leaves": {"r²SCAN+rVV10": [-17.1, -14.1, -12.1, -10.8], "rev-vdW-DF2": [-16.2, -13.5, -11.7, -10.4], "optB88-vdW": [-16.7, -13.8, -12.0, -10.7], "HSE06-D3(BJ)": [-16.5, -13.8, -12.0, -10.7], "ωB97M-V": [-18.8, -15.7, -13.5, -12.0], "spread": [2.6, 2.2, 1.8, 1.6]}, "log10_rate_per_site_per_second_if_it_were_the_only_reaction": {"r²SCAN+rVV10": [-11.8, -8.9, -7.0, -5.6], "rev-vdW-DF2": [-10.9, -8.3, -6.6, -5.3], "optB88-vdW": [-11.4, -8.6, -6.8, -5.5], "HSE06-D3(BJ)": [-11.3, -8.6, -6.8, -5.5], "ωB97M-V": [-13.5, -10.5, -8.4, -6.9], "spread": [2.6, 2.2, 1.8, 1.6]}}, {"equation": "MoO₂Cl* + H₂ → MoHOCl(OH)*", "note": "By r²SCAN+rVV10 at 150 °C its product mostly falls back, so its rate rests on the assumed further step, and would be higher if that is quicker.", "vibrations": "calculated and estimated", "over_its_transition_state_from_the_bound_molecule": {"log10_prefactor_per_second_at_250_C": 10.6, "log10_rate_constant_per_second": {"r²SCAN+rVV10": [-6.5, -3.2, -1.0, 0.6], "rev-vdW-DF2": [-6.5, -3.2, -1.0, 0.6], "optB88-vdW": [-7.3, -3.8, -1.5, 0.2], "HSE06-D3(BJ)": [-7.6, -4.1, -1.7, 0.0], "ωB97M-V": [-7.3, -3.9, -1.6, 0.1], "spread": [1.1, 0.9, 0.7, 0.6]}}, "log10_rate_per_site_per_second_if_it_were_the_only_reaction": {"r²SCAN+rVV10": [-18.4, -16.9, -15.9, -15.2], "rev-vdW-DF2": [-19.0, -17.4, -16.3, -15.5], "optB88-vdW": [-18.9, -17.3, -16.2, -15.4], "HSE06-D3(BJ)": [-17.3, -16.0, -15.2, -14.5], "ωB97M-V": [-16.1, -15.0, -14.3, -13.8], "spread": [2.9, 2.4, 2.0, 1.7]}}]}, "notes_on_the_results": {"doubts": ["D3's coefficients for Mo switch near these structures, by a step of about 0.09 eV for each such atom, so HSE06-D3(BJ)'s values are less sure."]}, "run_times": ["r²SCAN+rVV10 relaxation, with the learned potential PET-MAD choosing the steps, 8 runs (108 to 110 atoms): 60 to 569 s each on 16 vCPUs (AMD EPYC, Intel Xeon).", "r²SCAN+rVV10 single point, with a search for lower electronic states, 14 runs (108 to 110 atoms): 86 to 433 s each on 16 vCPUs (AMD EPYC, Intel Xeon).", "r²SCAN+rVV10 relaxation of a molecule in the DFT code, with the learned potential PET-MAD choosing the steps, 2 runs (2 atoms): 13 to 14 s each on 8 vCPUs (AMD EPYC, Intel Xeon).", "r²SCAN+rVV10 single point of a molecule in the DFT code, with a search for lower electronic states, 2 runs (2 atoms): 18 to 22 s each on 8 vCPUs (AMD EPYC, Intel Xeon).", "search for the step's paths with the learned potential PET-MAD and D3(BJ), 3 runs (110 atoms): 703 to 2,138 s each on 32 vCPUs (Intel Xeon).", "first guesses at the step's saddles with the learned potential PET-MAD and D3(BJ), 3 runs (110 atoms): 197 to 337 s each on 16 vCPUs (Intel Xeon).", "searches for saddles and their ends with a learned potential, and not DFT, 9 runs (110 atoms): 4 to 58 s each on one shared H100.", "turning groups about their bonds, with no energies, 3 runs: 2 s each on 4 vCPUs (Intel Xeon).", "checks of the proposed structures with the learned potential PET-MAD and D3(BJ), 3 runs (110 atoms): 121 to 145 s each on 8 vCPUs (Intel Xeon).", "r²SCAN+rVV10 search for saddles and their ends in the DFT code, with the learned potential PET-MAD choosing the steps, 2 runs (110 atoms): 935 to 1,334 s each on 32 vCPUs (AMD EPYC, Intel Xeon).", "anneals by molecular dynamics, and relaxations with a learned potential, and not DFT, 2 runs (108 to 110 atoms): 13 to 17 s each on one shared H100.", "rev-vdW-DF2 single point of a molecule in the DFT code, with a search for lower electronic states, 2 runs (2 atoms): 10 to 23 s each on 8 vCPUs (AMD EPYC, Intel Xeon).", "optB88-vdW single point of a molecule in the DFT code, with a search for lower electronic states, 2 runs (2 atoms): 10 to 22 s each on 8 vCPUs (AMD EPYC, Intel Xeon).", "HSE06-D3(BJ) single point of a molecule in the DFT code, with a search for lower electronic states, 2 runs (2 atoms): 9 to 23 s each on 8 vCPUs (AMD EPYC, Intel Xeon).", "ωB97M-V single point of a molecule in the DFT code, with a search for lower electronic states, 2 runs (2 atoms): 25 to 50 s each on 8 vCPUs (AMD EPYC, Intel Xeon).", "rev-vdW-DF2 single point, with a search for lower electronic states (108 atoms): 75 s on 16 vCPUs (Intel Xeon).", "optB88-vdW single point, with a search for lower electronic states (108 atoms): 89 s on 16 vCPUs (Intel Xeon).", "HSE06-D3(BJ) single point, with a search for lower electronic states (108 atoms): 623 s on 16 vCPUs (Intel Xeon).", "ωB97M-V single point, with a search for lower electronic states (108 atoms): 1,788 s on 16 vCPUs (Intel Xeon).", "rev-vdW-DF2 single points on 4 structures in the DFT code, with a search for lower electronic states (110 atoms): 341 s on 16 vCPUs (Intel Xeon).", "optB88-vdW single points on 4 structures in the DFT code, with a search for lower electronic states (110 atoms): 291 s on 16 vCPUs (Intel Xeon).", "HSE06-D3(BJ) single points on 4 structures in the DFT code, with a search for lower electronic states (110 atoms): 4,931 s on 16 vCPUs (Intel Xeon).", "ωB97M-V single points on 4 structures in the DFT code, with a search for lower electronic states (110 atoms): 7,495 s on 16 vCPUs (Intel Xeon).", "rev-vdW-DF2 single points on 3 structures in the DFT code, with a search for lower electronic states (110 atoms): 248 s on 16 vCPUs (Intel Xeon).", "optB88-vdW single points on 3 structures in the DFT code, with a search for lower electronic states (110 atoms): 178 s on 16 vCPUs (Intel Xeon).", "HSE06-D3(BJ) single points on 3 structures in the DFT code, with a search for lower electronic states (110 atoms): 1,669 s on 16 vCPUs (Intel Xeon).", "ωB97M-V single points on 3 structures in the DFT code, with a search for lower electronic states (110 atoms): 5,606 s on 16 vCPUs (Intel Xeon).", "r²SCAN+rVV10 force constants by finite differences in the DFT code, 6 runs (108 to 110 atoms): 79 to 383 s each on 16 vCPUs (AMD EPYC, Intel Xeon).", "r²SCAN+rVV10 force constants by finite differences in the DFT code, 2 runs (2 atoms): 25 to 39 s each on 8 vCPUs (AMD EPYC, Intel Xeon)."]}